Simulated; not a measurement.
{"formula": "Ce3(BO3)2Cl3", "space_group": "P6_3/m", "property": "electric field gradients and quadrupole couplings", "method": {"name": "r²SCAN+U (U = 1 eV on Ce)", "program": "dft", "known_error": "In our tests on 74 crystals, none a known magnet or with a U, 83 quadrupole couplings lay typically 10% from the measured ones, but small ones can be far off, and in four salts with nearly degenerate d orbitals Fe's Mössbauer splittings were mostly 1.6 to 3 times too large."}, "notes": ["The gradients are for atoms at rest. Vzz is the tensor's principal value of largest size. A coupling is the size of eQVzz/h, for the isotope's tabulated quadrupole moment Q (Stone, IAEA, INDC(NDS)-0833, 2021).", "Spin–orbit coupling is left out, which can move the gradients at and beside Ce. In our tests it moved some heavy elements' by next to nothing, and Bi's in Bi₂Se₃ by over half.", "The gradients are those of the magnetic state, whose order, uneven filling of the orbitals or slight distortion can give a site a gradient or an asymmetry that the structure's symmetry forbids. Where it makes a site's atoms differ, the largest is given. An NQR line leaves out the hyperfine field of that order, which would split it.", "The remaining notes are on the crystal's structure and ground state.", "In our tests on UO₂, CeO₂ and CeF₃, the gap in r²SCAN+U was about 1 to 3 eV too narrow (against the measured gaps in Chen and Kaltsoyannis, J. Phys. Chem. C 126, 11426, 2022; Lukens et al., Chemical Science, 2023; and Itoh et al., Journal of Luminescence, 2009).", "r²SCAN+U can choose the wrong magnetic order, or give one to a crystal that really has none."], "caution": "Some of these results are doubtful; see the notes after them.", "structure": {"cell": {"a": 9.243, "c": 5.812}, "sites": [["Ce", "6h", 0.0494, 0.3871, 0.25], ["B", "4f", "1/3", "2/3", 0.5142], ["O", "12i", 0.1707, 0.6314, 0.0007], ["Cl", "6h", 0.2411, 0.2045, 0.25]], "relaxed_in": "r²SCAN+U (U = 1 eV on Ce)", "starting_structure": "a measured one from the Crystallography Open Database"}, "values": {"sites": {"Ce": {"Vzz_1e21_V_per_m2": null}, "B": {"Vzz_1e21_V_per_m2": 2.67, "asymmetry": 0.0, "isotope": "11B", "quadrupole_coupling_size_MHz": 2.62, "highest_NQR_line_MHz": 1.31}, "O": {"Vzz_1e21_V_per_m2": -4.76, "asymmetry": 0.96, "isotope": "17O", "quadrupole_coupling_size_MHz": 2.95, "highest_NQR_line_MHz": 0.784}, "Cl": {"Vzz_1e21_V_per_m2": -5.49, "asymmetry": 0.3, "Vzz_axis": "at right angles to c", "isotope": "35Cl", "quadrupole_coupling_size_MHz": 10.9, "highest_NQR_line_MHz": 5.5}}}, "ground_state": {"method": "r²SCAN+U", "program": "dft", "energy_above_hull_meV_per_atom": 8, "magnetic_order": "ferromagnetic", "kind_of_order_is_decided_in_this_method": false}, "notes_on_the_results": {"notes": ["In 10²¹ V/m², Vzz comes out as −4.11 (asymmetry 0.22) at Ce. That isn't given as a value, since the f shell may be partly filled, and this calculation can't be relied on for which of its orbitals are filled.", "By Löwdin's projections, Cl's p orbital along the axis of Vzz holds 1.88 electrons, and the two across it 1.79 each on average. These counts move charge from anions to cations, so they compare only between sites with like neighbours, and to about 0.03 electron. In our tests an imbalance of under 0.2 electron followed the gradient poorly.", "Where the asymmetry is near 1, Vzz's sign and axis say little.", "The remaining notes are on the crystal's structure and ground state.", "The magnetic order is undecided, since the lowest states are too close to rank with confidence.", "The electrons with a U may settle in several states, and this is the lowest that a search found in this cell."]}, "run_times": {"this_property": ["r²SCAN+U single point with electric field gradients (28 atoms, 112 k-points, spin-polarised): 98 s on 16 vCPUs (AMD EPYC).", "r²SCAN+U single point (28 atoms, 112 k-points, spin-polarised): 1.8 min on 16 vCPUs (AMD EPYC).", "Together these used 54 vCPU-minutes."]}}